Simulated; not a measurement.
{"formula": "SrGa2O4", "space_group": "P2_1/c", "property": "phonon spectrum", "method": {"name": "harmonic phonons by finite displacements in r²SCAN", "program": "The DFT code for the forces and phonopy 4.13 for the interpolation, with our own scripts for the force constants and sums", "known_error": "In our tests of r²SCAN on insulators without moments, the highest optical frequency at Γ, without any longitudinal shift, was typically 1.3% from the measured one (91 crystals) and the entropy at 298 K 1.2% (62), with nine in ten within about 6 and 4%, but one soft polar mode was 30% too low."}, "notes": ["The force constants are from frozen waves at 8 distinct wavevectors, on a superlattice that is at least 16 Å across.", "The LO–TO splitting is from Born charges and ε∞ found by perturbation theory with r²SCAN.", "The optical frequencies at Γ are without the shift of the longitudinal modes.", "The sums over the modes are given whether or not the crystal survives to each temperature, and leave out anharmonicity and thermal expansion.", "An instability between the calculated wavevectors could be missed, as could a weak one to a uniform strain.", "The Debye temperature is that of a Debye spectrum with the same mean frequency, and can lie far from the usual one, which rests on the sound waves.", "The dispersion's lines are in the reciprocal axes of the conventional cell, and run from Γ up to the wave that doubles the primitive cell. A point with * is interpolated, which is least sure for the lowest branches, and can make a real mode imaginary. At ζ = 0 the longitudinal modes have their shift for that direction. Only the lowest and the highest modes are listed, and … stands for the rest.", "Wavevectors q are in the reciprocal axes of the conventional cell.", "The remaining notes are on the crystal's structure and ground state.", "The gap in r²SCAN is typically 20 to 30% too narrow, by our tests."], "structure": {"cell": {"a": 8.119, "b": 10.752, "c": 12.002, "beta": 131.05}, "sites": [["Sr", "4e", 0.2035, 0.1532, 0.1994], ["Sr", "4e", 0.2208, 0.6089, 0.2256], ["Ga", "4e", 0.1683, 0.1144, 0.905], ["Ga", "4e", 0.2585, 0.6142, 0.9296], ["Ga", "4e", 0.3486, 0.1371, 0.5677], ["Ga", "4e", 0.4025, 0.6348, 0.593], ["O", "4e", 0.0829, 0.5353, 0.7498], ["O", "4e", 0.1056, 0.2413, 0.4542], ["O", "4e", 0.1852, 0.7164, 0.4163], ["O", "4e", 0.2449, 0.5197, 0.0524], ["O", "4e", 0.3165, 0.0266, 0.0794], ["O", "4e", 0.3144, 0.1165, 0.8355], ["O", "4e", 0.4524, 0.135, 0.472], ["O", "4e", 0.4637, 0.7176, 0.7516]], "relaxed_in": "r²SCAN", "starting_structure": "a calculated one from the Materials Project"}, "values": {"has_imaginary_modes": false, "highest_frequency_cm-1": 804, "optical_frequencies_at_gamma_cm-1": [48, 52, 56, 66, 69, 69, 74, 79, 79, 85, 85, 92, 95, 96, 100, 102, 103, 103, 106, 114, 114, 114, 115, 116, 118, 118, 120, 125, 125, 126, 127, 127, 130, 131, 132, 134, 138, 142, 143, 144, 155, 159, 162, 167, 168, 169, 177, 178, 184, 184, 184, 189, 190, 192, 194, 196, 199, 202, 205, 207, 208, 209, 215, 216, 218, 222, 224, 231, 235, 236, 242, 244, 244, 245, 249, 250, 253, 256, 256, 257, 260, 267, 268, 270, 274, 276, 284, 285, 292, 298, 307, 309, 321, 322, 325, 338, 341, 343, 344, 347, 354, 402, 405, 407, 407, 469, 478, 489, 498, 498, 501, 502, 503, 504, 507, 507, 511, 515, 516, 522, 532, 532, 536, 539, 539, 541, 568, 571, 571, 590, 591, 594, 595, 597, 604, 606, 609, 618, 619, 631, 637, 641, 651, 664, 667, 673, 676, 677, 690, 694, 699, 706, 709, 724, 737, 747, 748, 753, 759, 759, 763, 769, 777, 778, 783], "highest_longitudinal_frequency_at_gamma_cm-1": 804, "frequencies_at_zone_boundary_cm-1": {"q = (0, 1/2, 0)": [35, 35, 45, 45, 62, 62, 66, 66, 73, 73, 81, 81, 88, 88, 93, 93, 95, 95, 101, 101, 105, 105, 109, 109, 112, 112, 117, 117, 122, 122, 123, 123, 124, 124, 126, 126, 133, 133, 139, 139, 144, 144, 146, 146, 167, 167, 171, 171, 174, 174, 177, 177, 180, 180, 184, 184, 199, 199, 201, 201, 204, 204, 208, 208, 215, 215, 221, 221, 224, 224, 232, 232, 240, 240, 243, 243, 248, 248, 250, 250, 254, 254, 260, 260, 270, 270, 277, 277, 284, 284, 291, 291, 306, 306, 321, 321, 326, 326, 338, 338, 347, 347, 348, 348, 404, 404, 407, 407, 474, 474, 492, 492, 499, 499, 506, 506, 506, 506, 509, 509, 518, 518, 529, 529, 539, 539, 541, 541, 558, 558, 571, 571, 592, 592, 598, 598, 602, 602, 606, 606, 622, 622, 641, 641, 658, 658, 670, 670, 675, 675, 693, 693, 698, 698, 709, 709, 731, 731, 751, 751, 755, 755, 765, 765, 770, 770, 783, 783], "q = (1/2, 0, 0)": [44, 56, 58, 59, 66, 72, 76, 76, 76, 78, 80, 82, 82, 84, 91, 92, 95, 98, 102, 103, 103, 104, 110, 112, 112, 113, 114, 119, 120, 123, 123, 125, 129, 129, 133, 134, 137, 138, 139, 139, 141, 146, 147, 149, 154, 155, 160, 164, 171, 171, 172, 173, 174, 178, 188, 189, 192, 195, 195, 197, 197, 200, 206, 207, 208, 211, 216, 219, 226, 229, 230, 230, 234, 236, 241, 242, 249, 250, 251, 253, 256, 262, 264, 265, 271, 271, 273, 274, 283, 287, 293, 296, 307, 314, 314, 324, 327, 327, 331, 343, 343, 346, 354, 355, 404, 404, 405, 407, 476, 489, 489, 491, 497, 497, 505, 506, 507, 508, 515, 515, 515, 523, 523, 524, 533, 541, 546, 551, 553, 565, 568, 576, 587, 588, 593, 599, 600, 603, 604, 608, 620, 630, 633, 635, 644, 651, 657, 667, 680, 683, 687, 691, 698, 700, 701, 702, 722, 735, 742, 747, 756, 758, 764, 766, 777, 778, 794, 796], "q = (0, 0, 1/2)": [45, 45, 48, 48, 55, 55, 75, 75, 81, 81, 85, 85, 92, 92, 98, 98, 99, 99, 103, 103, 107, 107, 108, 108, 113, 113, 115, 115, 118, 118, 121, 121, 126, 126, 132, 132, 132, 132, 140, 140, 141, 141, 146, 146, 162, 162, 165, 165, 168, 168, 169, 169, 182, 182, 191, 191, 194, 194, 204, 204, 206, 206, 210, 210, 214, 214, 218, 218, 223, 223, 234, 234, 238, 238, 249, 249, 250, 250, 252, 252, 255, 255, 256, 256, 266, 266, 276, 276, 282, 282, 293, 293, 297, 297, 314, 314, 326, 326, 337, 337, 343, 343, 356, 356, 405, 405, 410, 410, 473, 473, 492, 492, 496, 496, 507, 507, 511, 511, 515, 515, 518, 518, 528, 528, 538, 538, 541, 541, 565, 565, 571, 571, 591, 591, 597, 597, 602, 602, 610, 610, 622, 622, 633, 633, 643, 643, 668, 668, 676, 676, 691, 691, 695, 695, 718, 718, 738, 738, 749, 749, 756, 756, 762, 762, 774, 774, 781, 781], "q = (1/2, 0, 1/2)": [45, 45, 50, 50, 70, 70, 73, 73, 78, 78, 82, 82, 88, 88, 90, 90, 95, 95, 98, 98, 103, 103, 107, 107, 115, 115, 117, 117, 121, 121, 124, 124, 126, 126, 126, 126, 128, 128, 138, 138, 144, 144, 148, 148, 153, 153, 164, 164, 169, 169, 172, 172, 183, 183, 185, 185, 199, 199, 200, 200, 205, 205, 210, 210, 216, 216, 223, 223, 225, 225, 232, 232, 234, 234, 241, 241, 246, 246, 256, 256, 257, 257, 266, 266, 268, 268, 279, 279, 281, 281, 302, 302, 303, 303, 318, 318, 324, 324, 339, 339, 341, 341, 354, 354, 403, 403, 406, 406, 487, 487, 494, 494, 495, 495, 504, 504, 508, 508, 512, 512, 518, 518, 524, 524, 535, 535, 546, 546, 552, 552, 578, 578, 589, 589, 596, 596, 602, 602, 606, 606, 619, 619, 641, 641, 646, 646, 659, 659, 680, 680, 690, 690, 698, 698, 711, 711, 722, 722, 744, 744, 758, 758, 765, 765, 778, 778, 797, 797], "q = (0, 1/2, 1/2)": [47, 47, 51, 51, 69, 69, 72, 72, 82, 82, 83, 83, 88, 88, 90, 90, 100, 100, 106, 106, 108, 108, 114, 114, 116, 116, 117, 117, 120, 120, 122, 122, 125, 125, 133, 133, 133, 133, 134, 134, 141, 141, 144, 144, 154, 154, 165, 165, 166, 166, 177, 177, 180, 180, 184, 184, 193, 193, 203, 203, 206, 206, 209, 209, 213, 213, 216, 216, 224, 224, 237, 237, 238, 238, 240, 240, 249, 249, 250, 250, 259, 259, 263, 263, 271, 271, 273, 273, 287, 287, 293, 293, 300, 300, 313, 313, 328, 328, 338, 338, 345, 345, 351, 351, 406, 406, 407, 407, 474, 474, 490, 490, 496, 496, 508, 508, 511, 511, 512, 512, 520, 520, 528, 528, 538, 538, 539, 539, 568, 568, 570, 570, 588, 588, 597, 597, 606, 606, 610, 610, 626, 626, 630, 630, 647, 647, 669, 669, 677, 677, 690, 690, 696, 696, 722, 722, 730, 730, 751, 751, 755, 755, 764, 764, 772, 772, 782, 782], "q = (1/2, 1/2, 1/2)": [56, 56, 62, 62, 67, 67, 70, 70, 76, 76, 82, 82, 87, 87, 94, 94, 94, 94, 98, 98, 100, 100, 111, 111, 112, 112, 115, 115, 118, 118, 120, 120, 125, 125, 128, 128, 137, 137, 138, 138, 144, 144, 149, 149, 156, 156, 161, 161, 168, 168, 169, 169, 175, 175, 185, 185, 193, 193, 201, 201, 209, 209, 212, 212, 214, 214, 222, 222, 225, 225, 228, 228, 233, 233, 240, 240, 249, 249, 257, 257, 264, 264, 264, 264, 274, 274, 274, 274, 289, 289, 292, 292, 311, 311, 315, 315, 329, 329, 334, 334, 349, 349, 350, 350, 404, 404, 405, 405, 487, 487, 490, 490, 496, 496, 506, 506, 510, 510, 510, 510, 516, 516, 523, 523, 537, 537, 541, 541, 558, 558, 578, 578, 592, 592, 594, 594, 603, 603, 603, 603, 628, 628, 637, 637, 654, 654, 654, 654, 680, 680, 689, 689, 698, 698, 713, 713, 721, 721, 744, 744, 758, 758, 765, 765, 781, 781, 792, 792], "q = (1/2, 1/2, 0)": [59, 59, 64, 64, 71, 71, 73, 73, 74, 74, 81, 81, 90, 90, 90, 90, 96, 96, 103, 103, 104, 104, 107, 107, 112, 112, 117, 117, 120, 120, 127, 127, 129, 129, 134, 134, 137, 137, 140, 140, 142, 142, 154, 154, 155, 155, 159, 159, 164, 164, 169, 169, 178, 178, 180, 180, 192, 192, 196, 196, 202, 202, 207, 207, 211, 211, 217, 217, 223, 223, 231, 231, 240, 240, 242, 242, 247, 247, 253, 253, 258, 258, 267, 267, 273, 273, 281, 281, 285, 285, 287, 287, 312, 312, 316, 316, 333, 333, 341, 341, 344, 344, 350, 350, 404, 404, 406, 406, 480, 480, 490, 490, 500, 500, 502, 502, 511, 511, 513, 513, 518, 518, 522, 522, 536, 536, 548, 548, 564, 564, 571, 571, 588, 588, 592, 592, 607, 607, 612, 612, 621, 621, 631, 631, 652, 652, 661, 661, 681, 681, 689, 689, 699, 699, 702, 702, 727, 727, 746, 746, 756, 756, 765, 765, 781, 781, 792, 792]}, "dispersion_cm-1": {"(ζ, 0, 0)": {"ζ = 0": [0, 0, 0, 48, 52, 56, 66, 69, 70, 79, 79, 85, 85, 89, 92, 95, 96, "…", 763, 769, 777, 783, 794], "ζ = 1/4*": [33, 37, 52, 58, 62, 68, 68, 71, 75, 79, 81, 85, 86, 89, 91, 91, 94, "…", 765, 773, 777, 790, 794], "ζ = 1/2": [44, 56, 58, 59, 67, 72, 76, 76, 76, 78, 80, 82, 82, 84, 91, "…", 766, 777, 778, 793, 796]}, "(0, ζ, 0)": {"ζ = 0": [0, 0, 0, 50, 52, 56, 66, 69, 69, 74, 79, 79, 85, 85, 92, 95, 96, "…", 763, 769, 777, 778, 784], "ζ = 1/4*": [19, 23, 45, 46, 57, 59, 64, 66, 70, 74, 75, 80, 80, 89, 94, "…", 764, 769, 774, 781, 784], "ζ = 1/2": [35, 35, 45, 45, 62, 62, 66, 66, 73, 73, 81, 81, 88, 88, 93, 93, 95, 95, 101, 101, 105, 105, 109, 109, 112, 112, 117, 117, 122, 122, "…", 751, 751, 755, 755, 765, 765, 770, 770, 783, 783]}, "(0, 0, ζ)": {"ζ = 0": [0, 0, 0, 48, 52, 56, 66, 69, 72, 78, 79, 79, 85, 85, 92, 95, 96, "…", 767, 769, 777, 778, 783], "ζ = 1/4*": [24, 28, 49, 49, 51, 60, 68, 69, 73, 78, 81, 82, 88, 92, 92, 95, "…", 765, 771, 776, 779, 783], "ζ = 1/2": [45, 45, 48, 48, 55, 55, 75, 75, 81, 81, 85, 85, 92, 92, 98, 98, 99, 99, 103, 103, 107, 107, 108, 108, 113, 113, 115, 115, 118, 118, "…", 749, 749, 756, 756, 762, 762, 774, 774, 781, 781]}}, "density_of_states": {"bin_width_cm-1": 50, "percent_of_modes": [1, 10, 15, 9, 11, 8, 6, 1, 2, 4, 8, 5, 5, 5, 3, 5, 0]}, "mean_frequency_cm-1": 345, "mean_frequency_by_element_cm-1": {"Sr": 130, "Ga": 253, "O": 445}, "debye_temperature_of_the_mean_frequency_K": 662, "widest_gap_cm-1": 55, "branch_groups": [{"branches": 104, "range_cm-1": [0, 356], "kinetic_energy_percent": {"O": 39, "Ga": 38, "Sr": 23}}, {"branches": 4, "range_cm-1": [402, 414], "kinetic_energy_percent": {"O": 76, "Ga": 23}}, {"branches": 24, "range_cm-1": [469, 579], "kinetic_energy_percent": {"O": 82, "Ga": 17}}, {"branches": 36, "range_cm-1": [586, 804], "kinetic_energy_percent": {"O": 90}}], "zero_point_energy_meV_per_atom": 64.2, "vibrational_free_energy_meV_per_atom": {"50 K": 64, "100 K": 62, "200 K": 51, "298 K": 32, "600 K": -62, "1000 K": -243}, "vibrational_entropy_J_per_K_mol_atoms": {"50 K": 1.9, "100 K": 6.4, "200 K": 14.9, "298 K": 21.9, "600 K": 36.9, "1000 K": 49.1}, "isochoric_heat_capacity_J_per_K_mol_atoms": {"50 K": 4.0, "100 K": 9.2, "200 K": 15.6, "298 K": 19.2, "600 K": 23.1, "1000 K": 24.2}, "isochoric_specific_heat_at_298_K_J_per_g_K": 0.462, "mean_on_site_force_constant_N_per_m": {"Sr": 106, "Ga": 381, "O": 231}, "rms_displacement_along_one_axis_at_298_K_Å": {"Sr": 0.093, "Ga": 0.079, "O": 0.103}, "rms_displacement_along_one_axis_at_0_K_Å": {"Sr": 0.042, "Ga": 0.039, "O": 0.06}, "rms_displacement_by_axis_at_298_K_Å": {"Sr": {"a": 0.093, "b": 0.092, "c": 0.084}, "Ga": {"a": 0.087, "b": 0.074, "c": 0.081}, "O": {"a": 0.113, "b": 0.097, "c": 0.101}}}, "ground_state": {"method": "r²SCAN", "program": "dft", "energy_above_hull_meV_per_atom": 0, "magnetic_order": "none"}, "notes_on_the_results": {"notes": ["The zone's boundary is listed only where a wave doubles the cell. The softest mode there has 46% of its kinetic energy on Ga, 29% on Sr and 24% on O, and moves the atoms mostly along a. O moves furthest."]}, "run_times": {"this_property": ["r²SCAN single point, 382 runs: from 31 s (56 atoms, 32 k-points) to 5.1 min (112 atoms, 16 k-points) on 16 vCPUs, summing to 9.1 h.", "r²SCAN DFPT permittivity and Born charges with their ground state (56 atoms, 16 k-points, further k-points of its own for the field's response): 1.8 min on 16 vCPUs (AMD EPYC).", "phonopy, phonon spectrum and thermal properties from given force constants (56 atoms): 20 s on 4 vCPUs (AMD EPYC).", "phonopy, phonon density of states from given force constants (56 atoms): 6 s on 4 vCPUs (AMD EPYC).", "phonopy, phonon dispersion from given force constants (56 atoms): 4 s on 4 vCPUs (AMD EPYC).", "Together these used 147 vCPU-hours."]}}